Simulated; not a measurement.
{"formula": "VMoP2", "space_group": "Pmc2_1", "property": "electric field gradients and quadrupole couplings", "method": {"name": "r²SCAN", "program": "dft", "known_error": "In our tests on 74 crystals, none a known magnet or with a U, 83 quadrupole couplings lay typically 10% from the measured ones, but small ones can be far off, and in four salts with nearly degenerate d orbitals Fe's Mössbauer splittings were mostly 1.6 to 3 times too large."}, "notes": ["The gradients are for atoms at rest. Vzz is the tensor's principal value of largest size. A coupling is the size of eQVzz/h, for the isotope's tabulated quadrupole moment Q (Stone, IAEA, INDC(NDS)-0833, 2021). A site's number counts its element's sites in the structure's order.", "The gradients are those of the magnetic state, whose order, uneven filling of the orbitals or slight distortion can give a site a gradient or an asymmetry that the structure's symmetry forbids. Where it makes a site's atoms differ, the largest is given. An NQR line leaves out the hyperfine field of that order, which would split it."], "caution": "Some of these results are doubtful; see the notes after them.", "structure": {"cell": {"a": 3.229, "b": 6.188, "c": 5.622}, "sites": [["V", "2a", 0, 0.0584, 0], ["Mo", "2b", 0.5, 0.4384, 0.0164], ["P", "2a", 0, 0.3111, 0.3163], ["P", "2b", 0.5, 0.1774, 0.6985]], "relaxed_in": "r²SCAN", "starting_structure": "a guess, made by putting other elements into another crystal's structure, and relaxing or resizing it with learned potentials"}, "values": {"sites": {"V": {"Vzz_1e21_V_per_m2": 2.46, "asymmetry": 0.56, "Vzz_axis": "along a", "isotope": "51V", "quadrupole_coupling_size_MHz": 3.09, "highest_NQR_line_MHz": 0.641}, "Mo": {"Vzz_1e21_V_per_m2": 6.78, "asymmetry": 0.43, "isotope": "95Mo", "quadrupole_coupling_size_MHz": 3.6, "highest_NQR_line_MHz": 1.05}, "P1": {"Vzz_1e21_V_per_m2": -3.45, "asymmetry": 0.2}, "P2": {"Vzz_1e21_V_per_m2": -4.09, "asymmetry": 0.63}}}, "ground_state": {"method": "r²SCAN", "program": "dft", "energy_above_hull_meV_per_atom": 59, "magnetic_order": "antiferromagnetic"}, "notes_on_the_results": {"notes": ["By Löwdin's projections, V's d orbitals hold 4.01 electrons, and dxy + dx²−y² − (dxz + dyz)/2 − dz² is +0.03, with z along the axis of Vzz. These counts move charge from anions to cations, so they compare only between sites with like neighbours, and to about 0.03 electron. A positive imbalance makes Vzz more positive, but uneven p orbitals, which aren't counted, often outweigh it.", "At Mo, P1 and P2, a coarser mesh of k-points may change the gradient by up to a quarter, or by 0.04 × 10²¹ V/m² where it is small.", "The remaining notes are on the crystal's structure and ground state.", "The crystal lies 59 meV per atom above another structure of this formula, one from our own calculations in space group P6_3/mmc.", "Only some starts reach its moments, and DFT often gives such a metal moments that the real one lacks, so this one's may not be real."]}, "run_times": {"this_property": ["r²SCAN single point with electric field gradients, 2 runs (16 atoms, spin-polarised): 61 s (420 k-points) and 2.0 min (784 k-points) on 16 vCPUs (Intel Xeon).", "r²SCAN single point (16 atoms, 420 k-points, spin-polarised): 77 s on 16 vCPUs (Intel Xeon).", "Together these used 69 vCPU-minutes."]}}